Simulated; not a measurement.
{"formula": "V6Ru5Rh", "space_group": "C2/m", "property": "plasma frequency and Fermi velocity", "method": {"name": "r²SCAN", "program": "The DFT code and BoltzTraP2 26.3.1", "known_error": "In our tests on 28 metals, its plasma frequencies missed the measured ones by 13% in the median and were mostly too high, most of all in the magnets Fe and FeSn, at 1.7 and 2.6 times the measured."}, "notes": ["BoltzTraP2 interpolated the bands from 10863 irreducible k-points. The sums over the Fermi surface are at 300 K, without spin–orbit coupling. The plasma frequency is Drude's, unscreened. All electrons are taken to have one mean free path λ, which isn't calculated. Correlations that make electrons heavier are left out.", "These are the figures of the magnetic order that is given, and can change much with that order.", "The remaining notes are on the crystal's structure and ground state.", "r²SCAN can give a metal moments that are too large, or that the real one lacks, and can choose the wrong order."], "structure": {"cell": {"a": 13.298, "b": 5.769, "c": 4.339, "beta": 103.83}, "sites": [["V", "4g", 0, 0.2466, 0], ["V", "8j", 0.1773, 0.2495, 0.632], ["Ru", "2c", 0, 0, 0.5], ["Ru", "4i", 0.157, 0, 0.1118], ["Ru", "4i", 0.3445, 0, 0.888], ["Rh", "2d", 0, 0.5, 0.5]], "relaxed_in": "r²SCAN", "starting_structure": "a calculated one from the Alexandria database"}, "values": {"plasma_frequency_eV": 2.32, "rms_fermi_velocity_1e5_m_per_s": 2.26, "resistivity_times_mean_free_path_1e-16_ohm_m2": 23.6, "lowest_plasma_frequency_eV": 1.67, "highest_plasma_frequency_eV": 3.07, "resistivity_times_mean_free_path_along_best_axis_1e-16_ohm_m2": 13.3, "resistivity_times_mean_free_path_along_worst_axis_1e-16_ohm_m2": 43.6}, "ground_state": {"method": "r²SCAN", "program": "dft", "energy_above_hull_meV_per_atom": 27, "magnetic_order": "antiferromagnetic"}, "notes_on_the_results": {"notes": ["The plasma frequency is 3.07 eV along b, 1.96 at 26° from c and 1.67 at 21° from [101], with a root mean square of 2.32. On their own k-mesh, these sums have 0.54 states per eV and atom at the Fermi level.", "The resistivity times λ is 13.3 × 10⁻¹⁶ Ω m² along b, 34.1 at 24° from c and 43.6 at 18° from [101], with a harmonic mean of 23.6."]}, "run_times": {"this_property": ["r²SCAN single point with band energies, 72 runs (24 atoms, 288 k-points, spin-polarised): from 2.1 min (bands at 72 k-points) to 6.0 min (bands at 279 k-points) on 16 vCPUs, summing to 3.5 h.", "BoltzTraP2, band interpolation and Boltzmann transport, 4 runs (24 atoms, 30 bands): from 5 s (72 irreducible k-points) to 19 s (1,411 irreducible k-points) on 4 vCPUs (AMD EPYC), summing to 37 s.", "BoltzTraP2, band interpolation and Boltzmann transport, 2 runs (24 atoms, 30 bands): 44 s (3,818 irreducible k-points) and 7.5 min (10,863 irreducible k-points) on 32 vCPUs (AMD EPYC).", "Together these used 60 vCPU-hours."]}}